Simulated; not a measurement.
{"formula": "CoSb", "space_group": "P6_3/mmc", "property": "band gap", "method": {"name": "HSE06, without phonons or spin–orbit coupling", "program": "dft", "known_error": "In our tests HSE06 closed several narrow gaps, of up to 0.3 eV, and an optical one of 0.75 eV. A zero can also be false where the real crystal has a lower symmetry."}, "notes": ["The run keeps the crystal's symmetry, so it could miss a gap that needs orbitals or charges to order.", "The remaining notes are on the crystal's structure and ground state.", "r²SCAN puts the magnetic metals Cr, Fe and Co too low in energy beside many of their compounds, so one that has been made can seem unstable, most of all where that element is among its competing phases.", "r²SCAN can give a metal moments that are too large, or that the real one lacks, and can choose the wrong order."], "caution": "The crystal's structure or ground state is in some doubt; see the notes after the results.", "values": {"band_gap_eV": 0.0, "sizes_of_the_largest_moments_within_atomic_spheres_μB": {"Co": 1.48}}, "structure": {"cell": {"a": 3.871, "c": 5.158}, "sites": [["Co", "2a", 0, 0, 0], ["Sb", "2c", "1/3", "2/3", 0.25]], "relaxed_in": "r²SCAN", "starting_structure": "a measured one from the Crystallography Open Database"}, "ground_state": {"method": "r²SCAN", "program": "dft", "energy_above_hull_meV_per_atom": 68, "band_gap_eV": 0.0, "band_gap_with_spin_orbit_eV": 0.0, "magnetic_order": "antiferromagnetic"}, "notes_on_the_results": {"notes": ["The remaining notes are on the crystal's structure and ground state.", "In its magnetic order, a distortion strains the crystal by up to 0.3%, which is averaged out in the structure that is given."]}, "run_times": {"this_property": ["HSE06 single point with band energies (8 atoms, 120 k-points, bands at 7 k-points, spin-polarised): 15 min on 16 vCPUs (AMD EPYC).", "HSE06 single point (8 atoms, 120 k-points, spin-polarised): 1.9 min on 16 vCPUs (AMD EPYC).", "Together these used 4.6 vCPU-hours."]}}